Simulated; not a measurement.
{"formula": "Ba2Cu2GaF12", "space_group": "P-1", "property": "refractive index and optical absorption", "method": {"name": "r²SCAN by independent particles, moved to HSE06's gap, without excitons, local fields, phonons or spin–orbit coupling", "program": "dft", "known_error": "We have no test on magnets, and in our tests on 54 other crystals with direct gaps over 1.2 eV, it missed the refractive index measured below the gap by 3% on average."}, "notes": ["HSE06 can hold up moments and open a false gap in a compound of more than divalent copper that is really a metal.", "The onsets share the error of HSE06's gap. In our tests on 44 magnetic insulators of 3d metals, HSE06 missed the measured gap, mostly an edge of absorption, by 0.7 eV on average, and was usually too wide.", "The remaining notes are on the crystal's structure and ground state.", "r²SCAN can choose the wrong magnetic order, or give one to a crystal that really has none."], "caution": "Some of these results are doubtful; see the notes after them.", "values": {"refractive_index_at_long_wavelengths": 1.97, "electronic_permittivity": 4.07, "refractive_index_at_589_nm": 1.59, "refractive_index_at_589_nm_by_polarisation": {"at 56° from b": 1.38, "at 15° from a": 1.66, "at 33° from c": 1.73}, "birefringence_at_long_wavelengths": 0.899, "birefringence_at_589_nm": 0.349, "abbe_number": null, "onset_of_direct_absorption_at_1_per_μm_eV": 0.88, "onset_above_band_gap_eV": 0.08, "onset_of_direct_absorption_at_10_per_μm_eV": 0.9, "direct_absorption_at_589_nm_per_μm": 0.33, "efficiency_of_an_ideal_solar_cell_0.5_μm_thick_by_direct_absorption_percent": 5.4}, "structure": {"cell": {"a": 5.27, "b": 6.861, "c": 7.363, "alpha": 64.51, "beta": 70.33, "gamma": 73.81}, "sites": [["Ba", "2i", 0.2064, 0.2944, 0.2664], ["Cu", "2i", 0.4441, 0.7251, 0.3316], ["Ga", "1a", 0, 0, 0], ["F", "2i", 0.0422, 0.7208, 1.0042], ["F", "2i", 0.0947, 0.8893, 0.2606], ["F", "2i", 0.2556, 0.4681, 0.5407], ["F", "2i", 0.3271, 0.847, 0.5347], ["F", "2i", 0.3734, 1.0173, 0.8513], ["F", "2i", 0.4696, 0.4041, 0.8611]], "relaxed_in": "r²SCAN", "starting_structure": "a guess, made by putting other elements into another crystal's structure, and relaxing or resizing it with learned potentials"}, "ground_state": {"method": "r²SCAN", "program": "dft", "energy_above_hull_meV_per_atom": 0, "magnetic_order": "antiferromagnetic", "kind_of_order_is_decided_in_this_method": false}, "notes_on_the_results": {"notes": ["Every transition is moved up by 0.61 eV, which makes the least direct gap 0.88 eV, as in HSE06. The band gap in HSE06 is 0.80 eV, and without phonons nothing is absorbed between the two.", "The transition across r²SCAN's least direct gap is weak: its Kane energy 2|p|²/m is 0.02 eV, as a mean over polarisations. No transition at that point up to 3.0 eV higher has a mean Kane energy of 1 eV. But absorption is strong just above that gap, so the transition across the least direct gap doesn't describe the edge.", "Some polarisation reaches 1 per μm at 0.88 eV, but from 1.04 to 2.11 eV none does, and only at 3.12 eV do they all. The first polarisation lies at 47° from b and the last at 51° from c, 37° apart. In between, the strongest absorption falls back to 0.00 per μm, at 1.14 eV.", "Up to 8 eV, the mean ε₂, smoothed, has peaks of 7.6 at 0.9 eV, 1.8 at 4.5 eV and 1.6 at 5.4 eV.", "Light of 589 nm lies above the direct gap, so the index there is the real part of a complex one, which we haven't tested and which can change fast with the wavelength. The mean index rises by 0.1307 from 656 to 486 nm, for an Abbe number of 4.5, which doesn't count, since the crystal absorbs at or near those wavelengths.", "The mean indices, the absorption, its onsets and the efficiency are from n and k averaged over the three principal polarisations, whose permittivities are the eigenvalues of the complex tensor. The electronic permittivity is the mean of those eigenvalues in the static limit, and so needn't be the mean index squared. At 589 nm the three polarisations have indices of 1.38, 1.66 and 1.73, and coefficients 4πk/λ of 0.08, 0.14 and 0.79 per μm. The onsets that are given for single polarisations are for linear ones, which needn't be these. Where the polarisations differ much, a real film or powder can be far from their mean, depending on its grains' size and orientation.", "Sunlight (AM1.5G) offers 54.5 mA/cm² above the band gap of 0.80 eV, of which a film 500 nm thick on a mirror, with no reflection at its front, absorbs 12.4 by direct transitions. With only the radiative loss of a perfect absorber with that gap, a film's efficiency would be 5.4%. That is as uncertain as the absorption near the edge.", "At photon energies where a polarisation has a negative ε₁ and an ε₂ under 0.05, it reflects light and hardly absorbs it, so its k counts as zero in the absorption, the onsets and the efficiency. That holds for a uniform film, and for these smeared lines, which have no far tails. Lines with tails could absorb much of that light, and so could a film of very fine grains, unless all three ε₁ are negative. Counting that k would raise the efficiency from 5.4 to 12.5%. Part of the solar current comes from photon energies at which a polarisation has a negative ε₁, and a flat face would reflect over 90% of its light. Leaving those k out would lower the efficiency from 5.4 to 4.4%.", "The shift exceeds the gap that it corrects, so the strength of the absorption near the edge is uncertain. Where that absorption is strong, the index is uncertain too, even at long wavelengths. In a magnet one shift for all transitions is crude, and those within an ion's own shell, which colour many such crystals, are missing.", "The remaining notes are on the crystal's structure and ground state.", "The magnetic order is undecided, since the lowest states are too close to rank with confidence.", "Without a U, the gap in r²SCAN of a compound with moments on an open d shell can be several times too narrow."]}, "run_times": {"this_property": ["HSE06 single point with band energies, 2 runs (34 atoms, 18 k-points, spin-polarised): 2.0 min (bands at 7 k-points) and 2.4 min (bands at 6 k-points) on 16 vCPUs (AMD EPYC).", "PBEsol+U single point, 2 runs (34 atoms, 6 k-points, spin-polarised): 20 to 23 s each on 4 vCPUs (AMD EPYC).", "PBEsol+U search for the lowest filling of the orbitals (34 atoms, 6 k-points, spin-polarised, light settings): 1.9 min on 4 vCPUs (AMD EPYC).", "HSE06 single point with band energies (34 atoms, 18 k-points, bands at 6 k-points, spin-polarised): 19 min on 16 vCPUs (AMD EPYC).", "r²SCAN single point with independent-particle optics, 2 runs (34 atoms, 105 k-points, spin-polarised): 2.3 min (1 k-point for the optics, 59 empty bands) and 62 min (118 empty bands) on 16 vCPUs (AMD EPYC).", "Together these used 24 vCPU-hours."]}}